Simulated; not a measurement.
{"formula": "Sr3CaO4", "space_group": "Cmmm", "property": "core-level binding energy in X-ray photoemission", "of": {"line": "Ca 2p3/2"}, "method": {"name": "HSE06 without the valence electrons' spin–orbit coupling, with a core electron taken out of one atom in a supercell of 64 atoms, and the valence electrons relaxed (ΔSCF)", "program": "dft", "known_error": "In our tests without moments, this calculation in HSE06 missed 25 measured lines of B to Ti by 0.45 eV on average, mostly on the low side."}, "notes": ["The hole leaves the supercell charged. The DFT code adds 0.58 eV for its periodic images, with the electrons' permittivity of 3.5 that it gives in r²SCAN.", "Counted from the valence band's top, an energy tells as much of that top as of the atom's charge, and a spectrum that is counted from the Fermi level would lie higher.", "The energies are the calculation's own, with no measured line to set their scale. In the supercell, the DFT code's search for a lower state of the electrons was off. Satellites, vibrations and surfaces are left out.", "The remaining notes are on the crystal's structure and ground state.", "The gap in r²SCAN is typically 20 to 30% too narrow, by our tests."], "values": {"binding_energy_from_the_valence_band_top_eV": 343.0, "counted_from": "the valence band's top"}, "structure": {"cell": {"a": 7.181, "b": 10.146, "c": 3.587}, "sites": [["Sr", "2a", 0, 0, 0], ["Sr", "4f", 0.25, 0.25, 0.5], ["Ca", "2b", 0.5, 0, 0], ["O", "4h", 0.2589, 0, 0.5], ["O", "4i", 0, 0.2551, 0]], "relaxed_in": "r²SCAN", "starting_structure": "a calculated one from the Alexandria database"}, "ground_state": {"method": "r²SCAN", "program": "dft", "energy_above_hull_meV_per_atom": 27, "magnetic_order": "none"}, "notes_on_the_results": {"notes": ["The same calculation in plain r²SCAN gives 346.17 eV. Part of that difference is the core's own, and alike in all of the element's crystals."]}, "run_times": {"this_property": ["HSE06 single point (8 atoms, 72 k-points): 10 s on 16 vCPUs (AMD EPYC).", "r²SCAN DFPT permittivity and Born charges with their ground state (8 atoms, 80 k-points, further k-points of its own for the field's response): 17 s on 4 vCPUs (AMD EPYC).", "pydefect, image-charge correction: 3 s on 4 vCPUs (AMD EPYC).", "HSE06 ΔSCF core-level binding energy from a ground state and a spin-polarised core-hole run (64 atoms, 9 k-points): 9.9 min on 32 vCPUs (AMD EPYC).", "r²SCAN single point (8 atoms, 72 k-points): 6 s on 4 vCPUs (AMD EPYC).", "r²SCAN ΔSCF core-level binding energy from a ground state and a spin-polarised core-hole run (64 atoms, 9 k-points): 68 s on 16 vCPUs (AMD EPYC).", "Together these used 5.6 vCPU-hours."]}}